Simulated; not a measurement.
{"formula": "CsBSe2", "space_group": "C2/c", "property": "refractive index and optical absorption", "method": {"name": "r²SCAN+rVV10 by independent particles, moved to HSE06's gap, without excitons, local fields, phonons or spin–orbit coupling", "program": "dft", "known_error": "In our tests on 54 crystals with direct gaps over 1.2 eV, it missed the refractive index measured below the gap by 3% on average, while Abbe numbers were about a quarter too high, and absorption near the edge was often only half the measured."}, "notes": ["The onsets share the error of HSE06's gap. In our tests on 150 semiconductors to which it gave 1 to 4 eV, HSE06 missed the measured gap by 0.3 eV on average, and was up to about 1 eV too narrow in ionic ones.", "Coordinates of k are in the reciprocal axes of the conventional cell.", "The remaining notes are on the crystal's structure and ground state.", "The gap in r²SCAN+rVV10 is typically 20 to 30% too narrow, by our tests."], "structure": {"cell": {"a": 7.071, "b": 12.513, "c": 5.604, "beta": 113.02}, "sites": [["Cs", "4e", 0, 0.1416, 0.25], ["B", "4e", 0, 0.5006, 0.25], ["Se", "8f", 0.1558, 0.4079, 0.0783]], "relaxed_in": "r²SCAN+rVV10", "starting_structure": "a calculated one from the Open Quantum Materials Database"}, "values": {"refractive_index_at_long_wavelengths": 2.1, "electronic_permittivity": 4.41, "refractive_index_at_589_nm": 2.17, "refractive_index_at_589_nm_by_polarisation": {"perpendicular to the bc plane": 2.08, "along b": 2.13, "along c": 2.3}, "birefringence_at_long_wavelengths": 0.196, "birefringence_at_589_nm": 0.222, "abbe_number": 21, "onset_of_direct_absorption_at_1_per_μm_eV": 3.82, "onset_above_band_gap_eV": 0.54, "onset_of_direct_absorption_at_10_per_μm_eV": 4.85, "direct_absorption_at_589_nm_per_μm": 0, "efficiency_of_an_ideal_solar_cell_0.5_μm_thick_by_direct_absorption_percent": 0.4}, "ground_state": {"method": "r²SCAN+rVV10", "program": "dft", "energy_above_hull_meV_per_atom": 21, "magnetic_order": "none"}, "notes_on_the_results": {"notes": ["Every transition is moved up by 0.57 eV, which makes the least direct gap 3.55 eV, as in HSE06. The band gap in HSE06 is 3.29 eV, and without phonons nothing is absorbed between the two.", "The transition across r²SCAN+rVV10's least direct gap, at a point near k = (0.27, 0.04, −0.53), is weak: its Kane energy 2|p|²/m is 0.13 eV, as a mean over polarisations. The first transition at that point whose mean Kane energy is 1 eV or more lies 1.65 eV higher.", "Some polarisation reaches 1 per μm at 3.63 eV, and at 3.98 eV all of them do, a spread of 0.35 eV. The first polarisation lies at 6° from c and the last at 35° from a, 84° apart.", "Up to 11 eV, the mean ε₂, smoothed by 0.1 eV, has peaks of 7.0 at 6.6 eV and 7.3 at 8.1 eV."]}, "run_times": {"this_property": ["HSE06 single point with band energies (8 atoms, 48 k-points, bands at 9 k-points): 18 s on 16 vCPUs (Intel Xeon).", "r²SCAN+rVV10 single point with independent-particle optics (8 atoms, 80 k-points, 85 bands, k·p interpolation between the k-points): 96 s on 4 vCPUs (Intel Xeon).", "r²SCAN+rVV10 single point with independent-particle optics (8 atoms, 80 k-points, 1 k-point for the optics, 18 empty bands): 51 s on 4 vCPUs (Intel Xeon).", "Together these used 15 vCPU-minutes."]}}